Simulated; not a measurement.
{"material": "I4/mcm Co₂B(211) on Pnnm CrB₄(001)", "family": "joints between two conductors", "design": {"substrate": "CrB4", "film": "Co2B", "fit": 1}, "method": "One abrupt interface between two stoichiometric slabs in vacuum, at 0 K, with the film strained to the substrate. Each crystal was relaxed beforehand in r²SCAN+rVV10 in VASP. The learned potential PET-MAD ranked its faces and endings, and with D3 chose the arrangement, and but for a ferromagnet set the film's thinning and inner displacements and each slab's far face, which DFT holds as they are. r²SCAN+rVV10 in our DFT code (PAW, 480 eV, dipole correction) relaxed up to 6 Å on each side of the interface, and the same atoms of each slab alone, for up to three pairs of endings. The values are those of the pair with the highest work of separation less what its two cuts cost in the potential.", "check_against_measurements": {"summary": "The works were compared with published values for 30 pairs. The 6 pairs of solid elements, whose values rest on estimated surface energies, were 0.27 J/m² off (root mean square), but the 24 of a metal on a carbide, nitride or boride, mostly measured as liquid drops and then raised by 28% (the median by which the solid metals' calculated surface energies exceed their liquids' measured surface tensions), were 1.3 J/m² too high on average, and their differences hardly beat predicting none (1.15 against 1.26 J/m²). The work functions of 41 faces, nearly all of elements, were 0.31 eV off, and 0.11 eV too low on average. Works between other compounds, and the distance, are unchecked. About a fifth of the library was added after this comparison: most of its magnets, ordered alloys and semimetals, every crystal of over 24 atoms, and those with Pr, Nd or a noble gas.", "properties": {"work of separation": {"bar": "missed, with an error in a change of 1.18 J/m², against a bar of 0.45 and 1.44 for predicting no change", "least_change_taken_as_resolved": "1.45 J/m²"}, "contact potential": {"bar": "missed, with an error in a change of 0.41 eV, against a bar of 0.30 and 0.82 for predicting no change", "least_change_taken_as_resolved": "0.45 eV"}}}, "warnings": ["Nothing tests whether the two crystals would react, or whether this interface could be grown. Other faces, endings or oxygen contents can give very different values."], "substrate": {"formula": "CrB4", "space_group": "Pnnm", "lattice_lengths_A": [4.706, 5.452, 2.845], "face": "(001)", "cells_in_the_ending": 1, "outer_planes_before_relaxing": "CrB₄, CrB₄ at 1.4 Å, CrB₄ at 2.8 Å", "bare_work_function_eV": 4.83}, "film": {"formula": "Co2B", "space_group": "I4/mcm", "lattice_lengths_A": [4.914, 4.914, 4.244], "face": "(211)", "cells_in_the_ending": 1, "outer_planes_before_relaxing": "CoB, Co₂ at 0.5 Å, CoB at 0.9 Å, CoB at 2.0 Å", "bare_work_function_eV": 5.06}, "fit": "3 cells of Co₂B(211) on 3 of CrB₄(001), with [11-3] along [110], in 77.0 Å² and 213 atoms; the film is strained by +0.6% and −2.9% in the plane and +1.2% along its normal", "values": {"work_of_separation_J_per_m2": 4.64, "shortest_distance_across_A": 1.75, "contact_potential_eV": 0.23}, "standard_errors": {}, "definitions": {"work_of_separation_J_per_m2": "The energy to part the interface into two relaxed slabs, with the film still strained.", "shortest_distance_across_A": "The shortest distance between an atom of the substrate and one of the film.", "contact_potential_eV": "The film's work function less the substrate's, on the bare faces that join."}, "search": ["the learned potential PET-MAD, with D3's dispersion, relaxed 32 placings, and has a work of separation of 4.20 J/m² for this one", "CrB₄ ends, before relaxing and in one cell of its face, in CrB₄, CrB₄ at 1.4 Å, CrB₄ at 2.8 Å", "Co₂B ends, before relaxing and in one cell of its face, in CoB, Co₂ at 0.5 Å, CoB at 0.9 Å, CoB at 2.0 Å", "the potential has no spin, and was given Ni in place of Co", "in the search, ferromagnetic Co₂B kept its bulk's structure throughout"], "other_endings": [], "bonding": "shortest distance across 1.75 Å (B–B, the film's atom first); contacts within 1.17 times their covalent radii and 0.7 Å of both atoms' shortest: B–B 6.5 per nm² at 1.75–1.92 Å, Co–B 26.0 per nm² at 1.94–2.41 Å, B–Cr 2.6 per nm² at 2.23–2.34 Å, Co–Cr 10.4 per nm² at 2.35–2.74 Å", "structure": {"cell_A": [[4.706, 5.452, 0.0], [-9.412, 5.452, 0.0], [0.0, 0.0, 34.56]], "symbols": "Cr B B B B Cr B B B B Cr B B B B Cr B B B B Cr B B B B Cr B B B B Cr B B B B Cr B B B B Cr B B B B Cr B B B B Cr B B B B Cr B B B B Cr B B B B Cr B B B B Cr B B B B Cr B B B B Cr B B B B Cr B B B B Cr B B B B Cr B B B B Cr B B B B B Co Co Co Co B B Co Co Co Co B B Co Co Co Co B B Co Co Co Co B B Co Co Co Co B B Co Co Co Co B B Co Co Co Co B B Co Co Co Co B B Co Co Co Co B B Co Co Co Co B B Co Co Co Co B B Co Co Co Co B B Co Co Co Co B B Co Co Co Co B B Co Co Co Co B B Co Co Co Co B B Co Co Co Co B B Co Co Co Co B", "substrate_atoms": 105, "positions_from_the_learned_potential_A": [[-4.7, 5.45, 6.96], [-5.36, 3.37, 7.02], [-4.05, 7.54, 7.02], [-0.99, 7.2, 6.94], [-3.71, 9.16, 6.94], [-2.35, 8.18, 8.27], [-7.79, 4.74, 8.19], [-1.62, 6.16, 8.18], [-3.42, 6.43, 8.22], [-5.99, 4.47, 8.22], [-4.7, 5.45, 9.68], [-5.46, 3.43, 9.66], [-3.95, 7.47, 9.66], [-1.08, 7.19, 9.66], [-3.63, 9.17, 9.66], [-2.35, 8.18, 11.07], [-7.83, 4.73, 11.07], [-1.59, 6.17, 11.07], [-3.41, 6.43, 11.07], [-6.0, 4.47, 11.07], [-4.7, 5.45, 12.49], [-5.48, 3.45, 12.5], [-3.91, 7.44, 12.49], [-1.07, 7.19, 12.5], [-3.64, 9.16, 12.46], [-2.34, 8.17, 13.88], [-7.82, 4.75, 13.86], [-1.54, 6.2, 14.01], [-3.38, 6.42, 13.96], [-6.01, 4.47, 13.94], [-4.75, 5.5, 15.22], [-5.68, 3.53, 15.42], [-4.01, 7.49, 15.26], [-1.07, 7.15, 15.52], [-3.72, 9.15, 15.04], [-9.41, 5.45, 6.96], [-5.36, 8.82, 7.02], [0.65, 2.09, 7.02], [-5.7, 7.2, 6.94], [1.0, 3.7, 6.94], [-7.06, 8.18, 8.27], [1.62, 4.74, 8.19], [-6.33, 6.16, 8.18], [-8.13, 6.43, 8.22], [3.42, 4.47, 8.22], [-9.41, 5.45, 9.68], [-5.46, 8.88, 9.66], [0.76, 2.02, 9.66], [-5.78, 7.19, 9.66], [1.08, 3.72, 9.66], [2.35, 2.73, 11.07], [1.59, 4.73, 11.07], [-6.29, 6.17, 11.07], [-8.12, 6.43, 11.07], [3.41, 4.47, 11.07], [0.0, 0.0, 12.45], [-5.48, 8.91, 12.47], [0.77, 2.0, 12.47], [-5.76, 7.2, 12.47], [1.05, 3.71, 12.47], [2.34, 2.74, 13.82], [1.57, 4.7, 13.91], [-6.29, 6.19, 13.87], [-8.11, 6.44, 13.9], [3.39, 4.48, 13.89], [-4.69, 10.89, 15.2], [-5.46, 8.93, 15.24], [0.8, 2.0, 15.22], [-5.81, 7.24, 15.21], [1.13, 3.69, 15.4], [0.0, 5.45, 6.96], [-0.65, 3.37, 7.02], [0.65, 7.54, 7.02], [-0.99, 1.75, 6.94], [-3.71, 3.7, 6.94], [-2.35, 2.73, 8.27], [-3.08, 4.74, 8.19], [3.08, 6.16, 8.18], [1.28, 6.43, 8.22], [-1.28, 4.47, 8.22], [0.0, 5.45, 9.68], [-0.76, 3.43, 9.66], [0.76, 7.47, 9.66], [-1.08, 1.73, 9.66], [-3.63, 3.72, 9.66], [-2.35, 2.73, 11.07], [-3.12, 4.73, 11.07], [3.12, 6.17, 11.07], [1.29, 6.43, 11.07], [-1.29, 4.47, 11.07], [-0.01, 5.45, 12.49], [-0.8, 3.46, 12.49], [0.78, 7.45, 12.5], [-1.06, 1.75, 12.46], [-3.64, 3.71, 12.49], [-2.36, 2.72, 13.89], [-3.16, 4.69, 13.99], [3.13, 6.18, 13.9], [1.3, 6.4, 13.94], [-1.31, 4.48, 13.98], [0.06, 5.38, 15.26], [-0.73, 3.44, 15.36], [0.9, 7.37, 15.37], [-1.01, 1.76, 15.14], [-3.7, 3.63, 15.29], [-3.16, 9.38, 27.62], [-5.93, 6.99, 27.46], [-8.37, 5.86, 27.14], [-5.22, 9.5, 27.12], [-6.08, 4.74, 26.79], [3.7, 5.98, 26.63], [2.71, 4.41, 25.64], [-3.2, 9.29, 25.48], [-5.64, 8.16, 25.16], [-7.2, 6.35, 25.14], [4.49, 5.22, 24.82], [-6.13, 4.65, 24.66], [-2.41, 8.52, 23.67], [-5.18, 6.13, 23.51], [-7.62, 5.01, 23.19], [-4.47, 8.65, 23.16], [-5.34, 3.89, 22.84], [-4.97, 10.58, 22.68], [-5.96, 9.01, 21.69], [-2.45, 8.43, 21.53], [2.95, 5.49, 21.21], [-6.45, 5.49, 21.19], [-4.18, 9.82, 20.87], [-5.38, 3.79, 20.71], [-7.94, 5.85, 19.72], [-6.0, 8.91, 19.56], [-6.87, 4.15, 19.23], [-0.58, 0.52, 19.21], [-6.16, 6.67, 18.89], [-4.22, 9.73, 18.73], [-5.21, 8.15, 17.74], [-7.98, 5.76, 17.58], [3.7, 4.64, 17.26], [-5.7, 4.64, 17.24], [-3.43, 8.97, 16.92], [-6.2, 6.58, 16.75], [-0.02, 2.11, 27.62], [1.91, 5.17, 27.46], [-0.52, 4.04, 27.14], [-2.08, 2.23, 27.12], [1.76, 2.92, 26.79], [-2.58, 4.17, 26.63], [-3.57, 2.59, 25.64], [-0.06, 2.02, 25.48], [2.2, 6.34, 25.16], [0.65, 4.53, 25.14], [-1.79, 3.4, 24.82], [1.72, 2.83, 24.66], [0.73, 1.25, 23.67], [2.66, 4.32, 23.51], [0.23, 3.19, 23.19], [-1.33, 1.38, 23.16], [-6.91, 7.52, 22.84], [-1.83, 3.31, 22.68], [-2.82, 1.74, 21.69], [0.68, 1.16, 21.53], [-3.32, 3.67, 21.21], [1.4, 3.68, 21.19], [-1.04, 2.55, 20.87], [-6.95, 7.43, 20.71], [-0.09, 4.04, 19.72], [1.84, 7.1, 19.56], [0.97, 2.34, 19.23], [-2.15, 4.16, 19.21], [1.69, 4.85, 18.89], [-1.08, 2.46, 18.73], [2.63, 6.34, 17.74], [-0.14, 3.94, 17.58], [-2.57, 2.82, 17.26], [2.14, 2.82, 17.24], [-0.29, 1.7, 16.92], [1.64, 4.76, 16.75], [-1.59, 5.74, 27.62], [-4.36, 3.35, 27.46], [-2.09, 7.68, 27.14], [-3.65, 5.87, 27.12], [0.19, 6.56, 26.79], [-4.15, 7.8, 26.63], [-5.14, 6.22, 25.64], [-1.63, 5.65, 25.48], [-4.07, 4.53, 25.16], [-0.92, 8.16, 25.14], [-3.36, 7.04, 24.82], [0.15, 6.47, 24.66], [-0.84, 4.89, 23.67], [-3.61, 2.5, 23.51], [-1.34, 6.82, 23.19], [-2.9, 5.01, 23.16], [0.94, 5.7, 22.84], [-3.4, 6.95, 22.68], [-4.39, 5.37, 21.69], [-0.89, 4.8, 21.53], [-4.89, 7.31, 21.21], [-0.17, 7.31, 21.19], [-2.61, 6.18, 20.87], [0.9, 5.61, 20.71], [-1.66, 7.67, 19.72], [-4.43, 5.28, 19.56], [-0.6, 5.97, 19.23], [-3.72, 7.79, 19.21], [-4.59, 3.03, 18.89], [-2.65, 6.09, 18.73], [-3.64, 4.52, 17.74], [-1.71, 7.58, 17.58], [-4.14, 6.45, 17.26], [0.57, 6.46, 17.24], [-1.86, 5.33, 16.92], [-4.63, 2.94, 16.75]], "relaxed_positions_A": [[-4.7, 5.45, 6.96], [-5.36, 3.37, 7.02], [-4.05, 7.54, 7.02], [-0.99, 7.2, 6.94], [-3.71, 9.16, 6.94], [-2.35, 8.18, 8.27], [-7.79, 4.74, 8.19], [-1.62, 6.16, 8.18], [-3.42, 6.43, 8.22], [-5.99, 4.47, 8.22], [-4.7, 5.45, 9.68], [-5.46, 3.43, 9.66], [-3.95, 7.47, 9.66], [-1.08, 7.19, 9.66], [-3.63, 9.17, 9.66], [-2.35, 8.18, 11.07], [-7.83, 4.73, 11.07], [-1.59, 6.17, 11.07], [-3.41, 6.43, 11.07], [-6.0, 4.47, 11.07], [-4.7, 5.45, 12.49], [-5.47, 3.45, 12.51], [-3.93, 7.45, 12.5], [-1.06, 7.19, 12.51], [-3.65, 9.16, 12.49], [-2.35, 8.18, 13.87], [-7.82, 4.74, 13.91], [-1.58, 6.19, 13.98], [-3.41, 6.45, 13.95], [-6.0, 4.46, 13.95], [-4.73, 5.48, 15.26], [-5.57, 3.47, 15.42], [-3.98, 7.47, 15.35], [-1.08, 7.17, 15.47], [-3.74, 9.13, 15.14], [-9.41, 5.45, 6.96], [-5.36, 8.82, 7.02], [0.65, 2.09, 7.02], [-5.7, 7.2, 6.94], [1.0, 3.7, 6.94], [-7.06, 8.18, 8.27], [1.62, 4.74, 8.19], [-6.33, 6.16, 8.18], [-8.13, 6.43, 8.22], [3.42, 4.47, 8.22], [-9.41, 5.45, 9.68], [-5.46, 8.88, 9.66], [0.76, 2.02, 9.66], [-5.78, 7.19, 9.66], [1.08, 3.72, 9.66], [2.35, 2.73, 11.07], [1.59, 4.73, 11.07], [-6.29, 6.17, 11.07], [-8.12, 6.43, 11.07], [3.41, 4.47, 11.07], [-0.01, 0.0, 12.48], [-5.49, 8.91, 12.5], [0.77, 2.0, 12.5], [-5.77, 7.2, 12.49], [1.06, 3.71, 12.5], [2.33, 2.72, 13.89], [1.57, 4.72, 13.93], [-6.29, 6.17, 13.9], [-8.13, 6.43, 13.93], [3.39, 4.47, 13.92], [-4.71, 10.87, 15.23], [-5.53, 8.93, 15.33], [0.83, 1.95, 15.34], [-5.8, 7.22, 15.28], [1.03, 3.7, 15.41], [0.0, 5.45, 6.96], [-0.65, 3.37, 7.02], [0.65, 7.54, 7.02], [-0.99, 1.75, 6.94], [-3.71, 3.7, 6.94], [-2.35, 2.73, 8.27], [-3.08, 4.74, 8.19], [3.08, 6.16, 8.18], [1.28, 6.43, 8.22], [-1.28, 4.47, 8.22], [0.0, 5.45, 9.68], [-0.76, 3.43, 9.66], [0.76, 7.47, 9.66], [-1.08, 1.73, 9.66], [-3.63, 3.72, 9.66], [-2.35, 2.73, 11.07], [-3.12, 4.73, 11.07], [3.12, 6.17, 11.07], [1.29, 6.43, 11.07], [-1.29, 4.47, 11.07], [-0.0, 5.45, 12.5], [-0.78, 3.46, 12.5], [0.78, 7.45, 12.5], [-1.06, 1.74, 12.49], [-3.64, 3.71, 12.5], [-2.35, 2.73, 13.92], [-3.12, 4.74, 13.95], [3.13, 6.18, 13.94], [1.3, 6.42, 13.92], [-1.3, 4.48, 13.94], [0.04, 5.44, 15.25], [-0.83, 3.51, 15.4], [0.83, 7.41, 15.35], [-1.05, 1.78, 15.26], [-3.65, 3.7, 15.28], [-3.15, 9.35, 27.57], [-5.92, 6.96, 27.41], [-8.36, 5.83, 27.09], [-5.21, 9.47, 27.07], [-6.08, 4.71, 26.75], [3.7, 5.95, 26.59], [2.71, 4.38, 25.6], [-3.2, 9.26, 25.44], [-5.63, 8.13, 25.11], [-7.19, 6.32, 25.09], [4.49, 5.19, 24.77], [-6.12, 4.62, 24.61], [-2.4, 8.49, 23.62], [-5.17, 6.1, 23.46], [-7.61, 4.98, 23.14], [-4.46, 8.62, 23.12], [-5.33, 3.86, 22.8], [-4.96, 10.55, 22.63], [-5.95, 8.97, 21.65], [-2.44, 8.42, 21.51], [2.96, 5.47, 21.17], [-6.46, 5.47, 21.17], [-4.17, 9.8, 20.84], [-5.36, 3.77, 20.67], [-7.92, 5.86, 19.68], [-6.01, 8.92, 19.56], [-6.87, 4.14, 19.24], [-0.58, 0.52, 19.21], [-6.14, 6.66, 18.81], [-4.24, 9.72, 18.73], [-5.21, 8.19, 17.83], [-7.94, 5.74, 17.52], [3.71, 4.62, 17.24], [-5.7, 4.54, 17.29], [-3.41, 8.93, 17.05], [-6.09, 6.38, 16.78], [-0.01, 2.08, 27.57], [1.92, 5.14, 27.41], [-0.52, 4.01, 27.09], [-2.07, 2.2, 27.07], [1.77, 2.89, 26.75], [-2.57, 4.14, 26.59], [-3.56, 2.56, 25.6], [-0.06, 1.99, 25.44], [2.21, 6.31, 25.11], [0.66, 4.5, 25.09], [-1.78, 3.37, 24.77], [1.72, 2.8, 24.61], [0.73, 1.22, 23.62], [2.67, 4.29, 23.46], [0.23, 3.16, 23.14], [-1.32, 1.35, 23.12], [-6.9, 7.49, 22.8], [-1.82, 3.28, 22.63], [-2.81, 1.71, 21.65], [0.7, 1.17, 21.49], [-3.29, 3.65, 21.15], [1.38, 3.65, 21.12], [-1.04, 2.53, 20.81], [-6.95, 7.4, 20.64], [-0.13, 3.98, 19.62], [1.89, 7.1, 19.5], [1.07, 2.36, 19.04], [-2.18, 4.13, 19.1], [1.69, 4.83, 18.86], [-1.06, 2.5, 18.68], [2.62, 6.3, 17.62], [-0.13, 3.99, 17.47], [-2.43, 2.89, 16.75], [2.31, 2.68, 16.67], [-0.31, 1.63, 17.04], [1.69, 4.76, 16.78], [-1.58, 5.71, 27.57], [-4.35, 3.32, 27.41], [-2.08, 7.65, 27.09], [-3.64, 5.83, 27.07], [0.2, 6.53, 26.75], [-4.14, 7.77, 26.59], [-5.13, 6.19, 25.6], [-1.63, 5.62, 25.44], [-4.06, 4.49, 25.11], [-0.91, 8.13, 25.09], [-3.35, 7.01, 24.77], [0.15, 6.43, 24.61], [-0.84, 4.86, 23.62], [-3.61, 2.47, 23.46], [-1.34, 6.79, 23.14], [-2.89, 4.98, 23.12], [0.95, 5.67, 22.8], [-3.39, 6.92, 22.63], [-4.38, 5.34, 21.65], [-0.86, 4.78, 21.48], [-4.89, 7.28, 21.19], [-0.18, 7.28, 21.19], [-2.6, 6.14, 20.83], [0.93, 5.64, 20.68], [-1.64, 7.65, 19.71], [-4.42, 5.27, 19.54], [-0.56, 5.96, 19.21], [-3.72, 7.79, 19.29], [-4.57, 3.01, 18.89], [-2.61, 6.12, 18.73], [-3.64, 4.5, 17.63], [-1.63, 7.57, 17.51], [-4.04, 6.52, 17.33], [0.65, 6.5, 17.27], [-1.91, 5.37, 16.83], [-4.49, 3.01, 16.84]], "largest_force_eV_per_A": 0.075}, "run_times": ["structure search with the learned potential PET-MAD and D3 (213 atoms): 284 s on 16 vCPUs (Intel Xeon).", "r²SCAN+rVV10 relaxation of a slab in our DFT code, 2 runs (213 atoms): 4,778 to 4,893 s each on 16 vCPUs (AMD EPYC, Intel Xeon).", "r²SCAN+rVV10 relaxation of a slab in our DFT code (213 atoms): 4,112 s on 16 vCPUs (AMD EPYC).", "r²SCAN+rVV10 single point of a slab in our DFT code (213 atoms): 1,071 s on 60 vCPUs (AMD EPYC).", "r²SCAN+rVV10 relaxation of a slab in our DFT code, 2 runs (105 to 108 atoms): 55 to 278 s each on 16 vCPUs (AMD EPYC, Intel Xeon).", "r²SCAN+rVV10 single point of a slab in our DFT code, 2 runs (105 to 108 atoms): 46 to 808 s each on 16 vCPUs (AMD EPYC, Intel Xeon)."]}